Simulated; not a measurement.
{"formula": "Bi14Mo5O36", "space_group": "C2", "property": "point defect", "of": {"defect": "interstitial Mo"}, "method": {"name": "r²SCAN supercell at one k-point, searched from several starting structures in PBEsol, corrected for its size, and set against HSE06's band edges", "program": "VASP 6.6.1, with our DFT code for the band edges and the permittivity, and pydefect 0.10.1 for the correction", "known_error": "This sort of defect wasn't checked systematically, but donors' levels deeper than 0.1 eV were 0.4 eV from measured ones on average, and anion vacancies' 0.6 eV; formation energies were 0.5 eV off for Schottky and Frenkel pairs, nearly all in halides, and a like calculation of neutral oxygen vacancies was 0.8 eV off."}, "notes": ["Charges from +6 to −4 were calculated, in a supercell of 110 atoms whose images lie 10.4 Å apart. There, at one mean-value k-point, away from Γ, VASP relaxed 29 defect structures with PBEsol, and then, with r²SCAN, the best at each charge that the defect held. A relaxation stops, often at its first step in the second functional, once it is predicted to gain under 4 meV more in the first or 8 meV in the second, and that gain is counted. One that runs out of steps may have up to 50 meV left. The size correction (after Kumagai and Oba) uses a static permittivity of 28 to 43 by axis.", "The band edges are HSE06's, by our DFT code, 3.6 eV apart. Aligned by the mean electrostatic potential, HSE06's valence-band top lies 0.49 eV below r²SCAN's, and its conduction-band bottom 0.30 eV above r²SCAN's, whose gap is 2.84 eV with the supercell's settings. These values leave out spin–orbit coupling, which narrows the ground state's gap by 0.10 eV. Unless it is said below, a deep level stays put while those edges move, so its depth changes by that edge's shift.", "Each charge's spin was chosen in PBEsol, at a k-point that splits degenerate levels, so a higher one may be the true one. Only its likeliest places were calculated, so a lower one may have been missed. Only the nearest neighbours are listed, so longer bonds may be left out."], "caution": "Some of these results are doubtful; see the notes after them.", "values": {"stable_charges": null, "transition_levels": null, "formation_energy_with_fermi_level_at_valence_band_top_eV": null, "formation_energy_with_fermi_level_in_mid_gap_eV": null}, "structure": {"cell": {"a": 34.482, "b": 5.665, "c": 8.664, "beta": 99.48}, "sites": [["Bi", "4c", 0.0263, 0, 0.327], ["Bi", "4c", 0.0518, 0.5, 0.6067], ["Bi", "4c", 0.1049, 0.4772, 0.2676], ["Bi", "4c", 0.1301, 0.9735, 0.557], ["Bi", "4c", 0.1805, 0.0077, 0.2252], ["Bi", "4c", 0.2101, 0.5616, 0.5322], ["Bi", "4c", 0.2414, 0.0032, 0.8111], ["Mo", "2a", 0, 0.4906, 0], ["Mo", "4c", 0.0813, 0.9862, 0.94], ["Mo", "4c", 0.1611, 0.5157, 0.9007], ["O", "2b", 0, 0.2136, 0.5], ["O", "2b", 0, 0.7106, 0.5], ["O", "4c", 0.0137, 0.3199, 0.8451], ["O", "4c", 0.0393, 0.6707, 0.0896], ["O", "4c", 0.0451, 0.8552, 0.7942], ["O", "4c", 0.0683, 0.1389, 0.1049], ["O", "4c", 0.0733, 0.2666, 0.4287], ["O", "4c", 0.0764, 0.7555, 0.4466], ["O", "4c", 0.1052, 0.1895, 0.8351], ["O", "4c", 0.1181, 0.7768, 0.0165], ["O", "4c", 0.1282, 0.6139, 0.7291], ["O", "4c", 0.1497, 0.2128, 0.3777], ["O", "4c", 0.1525, 0.7272, 0.3924], ["O", "4c", 0.1559, 0.3711, 0.0839], ["O", "4c", 0.1918, 0.3157, 0.819], ["O", "4c", 0.195, 0.7467, 0.9577], ["O", "4c", 0.198, 0.9095, 0.6251], ["O", "4c", 0.2317, 0.7313, 0.3422], ["O", "4c", 0.2329, 0.2142, 0.3064]], "relaxed_in": "r²SCAN", "starting_structure": "a calculated one from the Materials Project"}, "ground_state": {"method": "r²SCAN", "program": "our DFT code", "energy_above_hull_meV_per_atom": 1, "magnetic_order": "none"}, "notes_on_the_results": {"notes": ["The defect's levels aren't settled, since at a charge of +6 and +5 the whole cell rearranged. Started from the same rearrangement, the perfect supercell gains nothing that matters in PBEsol, so the rearrangement is the defect's own, and reaches too far for this cell.", "The study goes on without counting those runs of the defect, so none of the numbers below is settled. That leaves no calculated state at a charge of +6 and +5, though one there may be stable. It may lie far lower, so any formation energy below may be far too high, and any charge beyond those that were calculated is a guess. As the Fermi level rises through the gap, the defect's charge goes from +4 to +3, then +2, then 0, then −1, then −4. (+4/+3) lies 2.34 eV above the valence-band top and 1.30 eV below the conduction-band bottom. (+3/+2) lies 2.73 eV above the valence-band top and 0.91 eV below the conduction-band bottom. (+2/0) lies 2.80 eV above the valence-band top and 0.83 eV below the conduction-band bottom. It takes more than one electron at once (negative U), and there the charge +1 lies 0.25 eV higher. (0/−1) lies 2.86 eV above the valence-band top and 0.78 eV below the conduction-band bottom. (−1/−4) lies 3.45 eV above the valence-band top and 0.18 eV below the conduction-band bottom. It takes more than one electron at once (negative U), and there the charge −2 lies 0.18 eV higher and −3 lies 0.04 eV higher.", "At a charge of +4, it has 4 O at 1.81 to 1.96 Å, and one Bi atom has moved 1.1 Å away from it. At a charge of +3, with one unpaired electron and 77% of the atoms' spin on one Mo, it has 4 O at 1.80 to 2.03 Å, and one Bi atom has moved 1.2 Å away from it. At a charge of +2, with two unpaired electrons and 82% of the atoms' spin on one Mo, it has 5 O at 1.95 to 2.21 Å, and one Bi atom has moved 1.2 Å away from it. At a charge of 0, it has 3 O at 1.92 to 2.06 Å, and 2 O atoms have moved 0.8 to 1.0 Å off their sites. At a charge of −1, with one unpaired electron and 74% of the atoms' spin on one Mo, it has 4 O at 2.02 to 2.43 Å, and 2 O atoms have moved 0.9 to 1.0 Å off their sites.", "Formation energy, not settled: 1.94 eV with the Fermi level in mid-gap (−5.33 eV at the valence-band top and 4.01 eV at the conduction-band bottom), under the conditions of growth that favour the defect most, with a chemical potential, counted from the element at 0 K, of −2.59 eV for Mo, in equilibrium with elemental Bi and solid Bi₂MoO₆ from the Materials Project. Under the conditions that favour it least, it costs 3.25 eV more. Where the energy is below zero, the defect would form until it had moved the Fermi level. These energies put the crystal 1 meV per atom above its competing phases of other formulas, which is within the functional's error, so it is taken as level with them, which narrows the chemical potentials' range or fixes them.", "At a charge of +3 the defect can capture a hole from the valence-band top, which frees 2.34 eV. Its luminescence isn't settled, since its levels aren't, so these numbers are only for information. The atoms then move, by 8.0 amu^½ Å in mass-weighted distance, and give 1.01 eV to phonons, so the emission peaks at 1.33 eV. Of that relaxation, 0.28 eV is the correction for the cell's size, mostly for the ions' polarisation beyond it. The motion and its forces are only those within the cell. By the forces that set off that motion, the phonons' mean energy is 51 meV, and so the Huang–Rhys factor is 20. That makes the band 0.54 eV wide at half its height in the cold, and 0.61 eV at 300 K. The two states' parabolas cross 0.44 eV up, which is the classical barrier to capture without light. Any error in HSE06's gap passes into these energies.", "At a charge of +6, +5, +4 and −2 at least one starting structure didn't settle, or rearranged the whole cell, and is left out. Where Mo has a partly filled d or f shell, its levels are less sure, since r²SCAN misplaces such a shell. That near the conduction-band bottom, and at so high a charge, (−1/−4) may not lie in the gap at all, given the error of the correction for the cell's size.", "These further numbers aren't settled. States at a charge of +6 and +5 aren't counted, since the whole cell rearranged. If they are counted, then by r²SCAN's own states, at +6, +5, +4, +3, +2, +1, 0, −1, −2, −3 and −4, (+6/+4) lies 1.39 eV below the conduction-band bottom, and the uncounted state at a charge of +5 misses being stable by 0.08 eV. The formation energy in mid-gap is then 1.08 eV, under the conditions of growth that favour the defect most.", "The remaining notes are on the crystal's structure and ground state.", "Without spin–orbit coupling, a wide gap in r²SCAN of an oxide of Bi is typically within about 10% of the measured edge of absorption."]}, "run_times": {"this_property": ["Our DFT code, r²SCAN single point (55 atoms, 60 k-points): 52 s on 16 vCPUs (AMD EPYC).", "Our DFT code, HSE06 single point with band energies (55 atoms, 15 k-points, bands at 6 k-points): 11 min on 32 vCPUs (AMD EPYC).", "Our DFT code, r²SCAN single point with band energies (55 atoms, 25 k-points, bands at 4 k-points): 28 s on 16 vCPUs (AMD EPYC).", "Our DFT code, r²SCAN DFPT Γ-point phonons, permittivity and Born charges with their ground state (55 atoms, 25 k-points, further k-points of its own for the field's response): 16 min on 16 vCPUs (AMD EPYC).", "pydefect, finite-size charge corrections, 40 runs: 2 to 5 s each on 4 vCPUs, summing to 2.2 min.", "Its runs, timed or not, include those on the perfect crystal, and any on an element, but not those behind its hull of competing phases."]}}